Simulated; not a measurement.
{"series": "Capture at the (+1/0) level of In_Ga in wurtzite GaN, alone and with a neighbouring defect", "what_changes": "the neighbour", "about": "These values are gathered from the members' own records, and the series may have further members that aren't given here. A pair of members is compared in the methods that have both. The methods disagree on it if two put it in opposite orders, each by more than any stated margin, and it's otherwise too close to tell if one is within that margin. Signs are counted likewise. A percentage is null where the mean size is within the margin. Agreement between methods doesn't show that they're right.", "quantities": [{"quantity": "the level above the valence band, in eV", "methods_and_checks": ["DFT, in supercells of 120 to 224 sites, with the screened hybrid HSE06, r²SCAN with 1/ε∞ of exact exchange (DD-r²SCAN), the middle-range hybrid HISS and plain r²SCAN. Each has its own band edges and its own curves, along the line between the two charges' minima. A small v is a vacancy. HSE06's levels passed their lab check, missing 55 measured ones, mostly in Si, Ge and GaN, by 0.13 eV on average (10% of the gap), while HISS's and r²SCAN's failed it. HSE06's differences within a host missed by 0.14 eV, nearly their own mean size, its only three in oxides were about 0.4 eV too shallow, and no gate oxide or silicon nitride was checked."], "members": [{"member": "In_Ga–v_Ga", "note": "Its own record has further notes. The search for starts, in HSE06 or r²SCAN, met a state well under its own lowest In_Ga–v_Ga(+1), at this charge or another, in which the host had rearranged further or another defect had formed. That state wasn't taken as a start.", "HSE06": 0.67, "DD-r²SCAN": 1.0, "HISS": 1.23, "r²SCAN": 0.02}, {"member": "In_Ga–v_N", "note": "It's outside the gap in r²SCAN.", "HSE06": 3.05, "DD-r²SCAN": 3.24, "HISS": 3.55, "r²SCAN": 2.39}, {"member": "In_Ga–Li_Ga", "note": "Its own record has further notes. It's outside the gap in r²SCAN. The search for starts, in HSE06 or r²SCAN, met a state well under its own lowest In_Ga–Li_Ga(+1), at this charge or another, in which the host had rearranged further or another defect had formed. That state wasn't taken as a start.", "HSE06": 0.07, "HISS": 0.44, "r²SCAN": -0.12}, {"member": "B_Ga–In_Ga", "note": "Its own record has further notes. It's outside the gap in r²SCAN.", "DD-r²SCAN": 0.54, "HISS": 0.73, "r²SCAN": -0.32}, {"member": "In_Ga–N_i", "HSE06": 1.77, "DD-r²SCAN": 2.03, "HISS": 2.14}, {"member": "F_N–In_Ga", "note": "+1 is never the stable charge. Its own record has further notes. In F_N–In_Ga(0), F has left its site.", "HSE06": 2.2, "DD-r²SCAN": 2.43, "HISS": 2.64, "r²SCAN": 1.62}, {"member": "In_Ga–P_N", "note": "Its own record has further notes. It's outside the gap in r²SCAN.", "HSE06": 0.26, "DD-r²SCAN": 0.47, "HISS": 0.48, "r²SCAN": -0.06}, {"member": "Ca_Ga–In_Ga", "note": "Its own record has further notes. It's outside the gap in r²SCAN.", "HSE06": 0.08, "DD-r²SCAN": 0.37, "HISS": 0.41}, {"member": "In_Ga–Mn_Ga", "note": "Its own record has further notes.", "HSE06": 0.84, "DD-r²SCAN": 1.01, "HISS": 0.83, "r²SCAN": 0.79}, {"member": "Fe_Ga–In_Ga", "HSE06": 0.04, "DD-r²SCAN": 0.2, "HISS": 0.02, "r²SCAN": 0.07}, {"member": "As_N–In_Ga", "note": "Its own record has further notes.", "HSE06": 0.5, "HISS": 0.74}]}, {"quantity": "the mean of the two charges' relaxation energies, in eV", "methods_and_checks": ["DFT, in supercells of 120 to 224 sites, with the screened hybrid HSE06, r²SCAN with 1/ε∞ of exact exchange (DD-r²SCAN), the middle-range hybrid HISS and plain r²SCAN. Each has its own band edges and its own curves, along the line between the two charges' minima. A small v is a vacancy. These missed their lab check: 20 in HSE06, mostly in GaN, were too large by 0.17 eV on average (53% of their mean), as an offset and not a factor, though changes within a host were good to 28%."], "members": [{"member": "In_Ga–v_Ga", "note": "Its own record has further notes. In HSE06, DD-r²SCAN and HISS In_Ga–v_Ga(0) changes its electronic state on the way to the conduction band, probably as its remaining hole hops to the carrier's atom.", "HISS": 0.63, "r²SCAN": 0.29}, {"member": "In_Ga–v_N", "note": "HSE06's and r²SCAN's rest on an extended curve.", "HSE06": 0.67, "DD-r²SCAN": 0.69, "HISS": 0.74, "r²SCAN": 0.61}, {"member": "In_Ga–Li_Ga", "note": "Its own record has further notes. HSE06's, DD-r²SCAN's and HISS's rest on an extended curve.", "HSE06": 0.54, "DD-r²SCAN": 0.65, "HISS": 0.81, "r²SCAN": 0.17}, {"member": "B_Ga–In_Ga", "note": "Its own record has further notes. HSE06's, DD-r²SCAN's, HISS's and r²SCAN's rest on an extended curve.", "HISS": 1.61}, {"member": "In_Ga–N_i", "HSE06": 0.93, "DD-r²SCAN": 0.95, "HISS": 1.02, "r²SCAN": 0.83}, {"member": "F_N–In_Ga", "note": "+1 is never the stable charge. Its own record has further notes. In F_N–In_Ga(0), F has left its site.", "HSE06": 0.98, "DD-r²SCAN": 1.01, "HISS": 1.1, "r²SCAN": 0.9}, {"member": "In_Ga–P_N", "note": "Its own record has further notes. r²SCAN's rests on an extended curve.", "HSE06": 0.4, "HISS": 0.5, "r²SCAN": 0.26}, {"member": "Ca_Ga–In_Ga", "note": "Its own record has further notes. HSE06's and DD-r²SCAN's rest on an extended curve.", "HSE06": 0.52, "DD-r²SCAN": 0.58, "HISS": 0.72}, {"member": "In_Ga–Mn_Ga", "note": "Its own record has further notes.", "HSE06": 0.64, "DD-r²SCAN": 0.63, "HISS": 0.66, "r²SCAN": 0.58}, {"member": "Fe_Ga–In_Ga", "note": "HSE06's, DD-r²SCAN's, HISS's and r²SCAN's rest on an extended curve.", "DD-r²SCAN": 0.35, "HISS": 0.44, "r²SCAN": 0.35}, {"member": "As_N–In_Ga", "note": "Its own record has further notes. r²SCAN's rests on an extended curve.", "HSE06": 0.44, "HISS": 0.52}]}, {"quantity": "the classical barrier to capturing an electron, in eV, where the level is in the gap and the curves give one under 2.5", "methods_and_checks": ["DFT, in supercells of 120 to 224 sites, with the screened hybrid HSE06, r²SCAN with 1/ε∞ of exact exchange (DD-r²SCAN), the middle-range hybrid HISS and plain r²SCAN. Each has its own band edges and its own curves, along the line between the two charges' minima. A small v is a vacancy. These missed their lab check: half of 16 in HSE06 were 0.12 to 2.3 eV where the measured activation energy is under 0.09, so a high one doesn't show that the real capture is slow."], "members": [{"member": "In_Ga–v_Ga", "note": "Its own record has further notes. HSE06's is 1.8 to over 2.5, by whether the extension is straight or follows the carrier's eigenvalue, whose 1.8 is usually the nearer. In HSE06 In_Ga–v_Ga(0) changes its electronic state on the way to the conduction band, probably as its remaining hole hops to the carrier's atom."}, {"member": "In_Ga–v_N", "note": "DD-r²SCAN's and HISS's rest on an extended curve.", "DD-r²SCAN": 0.02, "HISS": 0.02}, {"member": "In_Ga–Li_Ga", "note": "Its own record has further notes. HSE06's is over 2.5. HISS's rests on an extended curve."}, {"member": "B_Ga–In_Ga", "note": "Its own record has further notes. HSE06's is over 2.5."}, {"member": "In_Ga–N_i", "HSE06": 0.08, "r²SCAN": 0.02}, {"member": "F_N–In_Ga", "note": "+1 is never the stable charge. Its own record has further notes. In F_N–In_Ga(0), F has left its site. HSE06's rests on an extended curve.", "HSE06": 0.0, "DD-r²SCAN": 0.05, "HISS": 0.07, "r²SCAN": 0.0}, {"member": "In_Ga–P_N", "note": "Its own record has further notes. HSE06's is over 2.5."}, {"member": "Ca_Ga–In_Ga", "note": "Its own record has further notes. HSE06's is over 2.5."}, {"member": "In_Ga–Mn_Ga", "note": "Its own record has further notes. HSE06's, DD-r²SCAN's, HISS's and r²SCAN's rest on an extended curve."}, {"member": "Fe_Ga–In_Ga"}, {"member": "As_N–In_Ga", "note": "Its own record has further notes."}]}, {"quantity": "the classical barrier to capturing a hole, in eV, where the level is in the gap and the curves give one under 2.5", "methods_and_checks": ["DFT, in supercells of 120 to 224 sites, with the screened hybrid HSE06, r²SCAN with 1/ε∞ of exact exchange (DD-r²SCAN), the middle-range hybrid HISS and plain r²SCAN. Each has its own band edges and its own curves, along the line between the two charges' minima. A small v is a vacancy. These missed their lab check: half of 16 in HSE06 were 0.12 to 2.3 eV where the measured activation energy is under 0.09, so a high one doesn't show that the real capture is slow."], "members": [{"member": "In_Ga–v_Ga", "note": "Its own record has further notes. HSE06's rests on an extended curve.", "HSE06": 0.02, "DD-r²SCAN": 0.08, "r²SCAN": 0.06}, {"member": "In_Ga–v_N"}, {"member": "In_Ga–Li_Ga", "note": "Its own record has further notes. HSE06's, DD-r²SCAN's and HISS's rest on an extended curve.", "DD-r²SCAN": 0.03, "HISS": 0.04}, {"member": "B_Ga–In_Ga", "note": "Its own record has further notes. HSE06's, DD-r²SCAN's and HISS's rest on an extended curve."}, {"member": "In_Ga–N_i", "note": "HSE06's and DD-r²SCAN's rest on an extended curve.", "r²SCAN": 0.08}, {"member": "F_N–In_Ga", "note": "+1 is never the stable charge. Its own record has further notes. In F_N–In_Ga(0), F has left its site."}, {"member": "In_Ga–P_N", "note": "Its own record has further notes. DD-r²SCAN's rests on an extended curve.", "HSE06": 0.01, "DD-r²SCAN": 0.01, "HISS": 0.0}, {"member": "Ca_Ga–In_Ga", "note": "Its own record has further notes. HSE06's and DD-r²SCAN's rest on an extended curve.", "HSE06": 0.09, "DD-r²SCAN": 0.01, "HISS": 0.03}, {"member": "In_Ga–Mn_Ga", "note": "Its own record has further notes. r²SCAN's rests on an extended curve.", "HSE06": 0.04, "HISS": 0.04, "r²SCAN": 0.04}, {"member": "Fe_Ga–In_Ga", "note": "HSE06's, DD-r²SCAN's and HISS's rest on an extended curve.", "HSE06": 0.07, "DD-r²SCAN": 0.01, "r²SCAN": 0.05}, {"member": "As_N–In_Ga", "note": "Its own record has further notes. HSE06's, DD-r²SCAN's and HISS's rest on an extended curve.", "HSE06": 0.01, "DD-r²SCAN": 0.06, "HISS": 0.04, "r²SCAN": 0.03}]}]}